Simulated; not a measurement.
{"material": "amorphous SiO₂/largely crystalline HfO₂ with an oxide layer of Tb, at 10.9×10¹⁴ cations/cm²", "family": "thinner and thicker dipole layers between amorphous silica and largely crystalline hafnia", "design": {"dopant": "Tb", "codopant": null, "share": 50, "cations": 12}, "added_cations_1e14_per_cm2": {"Tb": 10.88}, "method": "Learned potentials made this structure. NEP89 quenched the two films, and PET-MAD relaxed them, and then, with every mass set to 25 u, melted the middle of the stack at 5000 K, held it at 3200 K for 4.5 ps, cooled it to 1400 K in 9 ps and then to 100 K, and relaxed it. r²SCAN in our DFT code at 500 eV (PAW, Γ point, dipole correction) then relaxed it for up to 12 steps, towards 0.12 eV/Å. Atoms tagged 0 stayed where the potentials put them, and those tagged 2 moved as one body. The undoped stacks' and crystalline oxides' values were calculated beforehand in our DFT code, with the same PAW files. A threshold shift is the vacuum step of a blank, which is the same stack with a layer of HfO₂, less this stack's. The learned potential is poor for open 4f shells, so it melted Y in place of Tb, and only the DFT relaxation tells the two apart. There Tb is trivalent, with its 4f electrons held in the core, so their levels are left out of the gap. The blank's layer has as many cations as this one. What HSE06 adds to the blank is taken from a blank with eight. No cell was tested for whether bonds still join the silica to the hafnia.", "check_against_measurements": "At this dose the method failed its check. With La, Al and Y, mean shifts from the blank were 0.37 V off, where predicting no shift gives 0.29, though the three came out in the measured order. From the stack with no layer, which wasn't the check's zero, they were 0.20 V off. The measured values were interpolated or scaled from other doses, and the other elements and quantities are unchecked at this one. No measured shift was compared for Tb.", "limits": "There is no silicon channel, gate metal or fixed charge, and the layer was put at the interface by hand. The potentials have no explicit long-range electrostatics. PET-MAD's energies favour large dipoles more than r²SCAN's do, so it probably exaggerates differences between layers. The slab's free faces can set its gap. The melt's height is fixed by an assumed volume for each oxide, which the added thickness mostly repeats.", "note": "This is one small glass. Its step scatters from glass to glass by 0.6 to 1.2 V, depending on the layer, so only the mean of many is a prediction. A state's shares are as our DFT code divides it among the atoms, and another division would give other shares.", "caution": "Some of these results are doubtful; see the notes after them.", "zero_of_the_shifts": "The blank only adds HfO₂ to HfO₂, which should shift nothing, yet its vacuum step lies 0.41 ± 0.05 V from that of the stack with no layer, for an unknown cause. So the zero of these shifts is unsure by about that much, and those from the blank were mostly more negative than the measured ones.", "threshold_shift_of_all_cells_V": {"mean": -0.633, "standard_error": 0.089, "cells": 128, "mean_from_the_stack_with_no_layer": -0.223}, "r2SCAN": {"vacuum_step_hafnia_less_silica_eV": -1.342, "slab_gap_eV": 4.47, "highest_filled_state_shares": {"O": 0.95, "Si": 0.0, "Hf": 0.04, "Tb": 0.0}, "lowest_empty_state_shares": {"O": 0.52, "Si": 0.01, "Hf": 0.37, "Tb": 0.1}, "threshold_shift_V": -0.641, "largest_force_left_eV_per_angstrom": 0.103, "dopants": {"Tb": {"effective_coordination_number": 5.54, "oxygen_bond_angstrom": 2.287, "share_of_its_oxygens_on_Si": 0.35, "share_of_its_oxygens_on_Hf": 0.57}}, "Si_O_Si_bridges": 41, "oxygens_on_one_Si": 14, "O_O_bonds": 0}, "structure_from_the_learned_potentials": {"cell_angstrom": [10.5, 10.5, 31.0], "elements": "O Si O O O O O O O O O O O Si Si Si O O Si Si O O O O Si Si O Si Si O Si O Si O O O O Si O Si Si O O O Si O O O O O Si O O O O O O O Si O Si O Si O O Si Si Si Si O O O Hf O O Hf Hf O O O O O O O O O O O O Hf O O O Hf O Hf O O O O O O Hf O Hf O O Hf Hf Hf O O Hf O O O Hf Hf O O O O Hf O Hf Hf O Hf O Hf O Hf O O Hf Hf O O O Hf O O O Hf O O O Tb Tb O O Tb O O O O O Tb O Tb O Tb O O Tb O O Tb O Tb O Tb Tb Tb", "tags": "011001110001000011001101111100011001001110000010100101100001111000110011111211222221112122211112112122211122112122221122112121221122211222111212111111111111111111111111111111", "positions_angstrom": [[9.02, 7.674, 6.27], [9.885, 7.476, 11.564], [3.272, 7.55, 10.857], [6.569, 7.898, 8.88], [5.704, 0.952, 7.922], [2.554, 0.528, 12.754], [4.426, 6.466, 12.972], [2.623, 1.494, 10.216], [7.184, 9.766, 6.332], [5.627, 4.313, 5.704], [6.888, 3.154, 7.589], [0.84, 4.489, 12.653], [9.786, 10.264, 6.23], [10.114, 6.482, 6.608], [3.222, 9.884, 6.55], [6.782, 3.162, 5.96], [9.262, 0.747, 13.392], [5.04, 6.319, 15.666], [4.653, 4.762, 6.97], [9.652, 3.538, 6.244], [5.441, 6.022, 10.453], [9.024, 3.387, 12.758], [3.261, 10.345, 8.102], [5.769, 2.761, 9.989], [4.635, 7.003, 11.488], [1.991, 7.845, 9.948], [1.777, 9.468, 9.947], [8.231, 2.021, 13.224], [9.175, 4.836, 8.866], [6.327, 1.685, 5.47], [5.993, 0.391, 6.398], [7.093, 9.998, 10.461], [3.488, 1.068, 11.54], [0.166, 2.249, 6.103], [3.303, 5.57, 6.545], [7.694, 7.635, 14.335], [5.41, 5.811, 7.936], [2.508, 6.942, 6.962], [0.682, 7.193, 10.658], [5.914, 2.867, 11.637], [7.761, 8.802, 9.589], [2.224, 7.022, 8.555], [3.272, 8.268, 6.47], [9.987, 6.098, 8.2], [8.67, 9.215, 6.76], [1.891, 0.118, 5.929], [8.659, 7.951, 10.642], [4.352, 3.371, 7.806], [7.131, 1.838, 12.021], [10.084, 5.055, 5.798], [0.534, 0.724, 6.632], [9.778, 4.394, 10.338], [1.067, 7.062, 6.251], [10.02, 4.791, 14.952], [6.209, 4.223, 12.407], [8.748, 9.251, 8.382], [8.274, 3.358, 5.389], [9.363, 3.619, 7.828], [5.638, 2.512, 8.395], [4.458, 2.218, 12.185], [5.92, 9.772, 11.586], [2.422, 5.776, 17.346], [9.864, 4.515, 11.963], [4.597, 10.316, 5.83], [0.81, 0.624, 8.262], [6.348, 6.304, 9.135], [1.062, 4.802, 14.263], [5.908, 5.428, 16.722], [2.168, 0.381, 9.152], [7.698, 5.417, 9.13], [6.092, 10.18, 13.141], [9.348, 6.073, 12.319], [0.757, 5.956, 18.461], [7.301, 8.693, 22.006], [5.079, 4.07, 17.079], [2.048, 0.839, 25.179], [2.09, 10.173, 21.468], [9.747, 5.814, 20.026], [3.798, 7.238, 25.61], [3.797, 10.045, 25.551], [7.296, 10.046, 25.559], [7.299, 1.988, 25.609], [3.798, 4.795, 25.556], [8.074, 9.632, 16.995], [7.248, 3.534, 21.984], [3.69, 3.727, 21.972], [9.038, 4.842, 23.603], [0.288, 9.216, 21.847], [9.047, 7.563, 23.795], [9.047, 0.841, 25.181], [5.546, 10.09, 23.597], [5.32, 3.385, 20.009], [2.095, 4.022, 19.822], [5.632, 9.874, 21.484], [7.277, 0.508, 21.044], [2.048, 6.09, 25.183], [0.335, 3.89, 17.646], [1.806, 6.698, 20.112], [9.037, 10.09, 23.597], [5.887, 0.88, 18.38], [7.296, 4.797, 25.564], [5.547, 4.841, 23.602], [5.549, 0.84, 25.183], [6.406, 6.395, 17.958], [5.569, 4.774, 21.446], [7.931, 2.823, 17.598], [3.798, 1.986, 25.609], [0.299, 3.426, 24.083], [9.043, 4.167, 16.642], [2.174, 5.14, 21.422], [2.046, 4.837, 23.601], [9.169, 3.033, 20.139], [3.8, 8.675, 24.08], [2.049, 2.311, 23.791], [5.548, 7.562, 23.798], [2.045, 10.086, 23.596], [3.572, 7.856, 19.764], [9.032, 4.5, 21.418], [0.296, 10.045, 25.549], [0.299, 7.238, 25.609], [3.699, 8.8, 21.876], [0.414, 4.128, 21.998], [0.298, 8.674, 24.079], [0.709, 0.502, 17.398], [7.298, 3.431, 24.086], [8.055, 6.607, 19.161], [7.299, 7.239, 25.611], [3.799, 3.426, 24.083], [2.415, 9.508, 19.61], [8.892, 9.695, 21.147], [0.3, 1.986, 25.608], [9.047, 6.092, 25.186], [5.55, 2.313, 23.797], [8.51, 8.475, 19.467], [9.9, 9.525, 17.738], [5.549, 6.091, 25.187], [9.048, 2.314, 23.795], [0.297, 4.796, 25.554], [9.652, 0.222, 19.523], [3.485, 2.425, 20.292], [1.643, 1.507, 20.919], [2.048, 7.56, 23.793], [4.141, 6.125, 20.953], [7.298, 8.68, 24.083], [5.758, 8.17, 11.632], [1.436, 6.386, 14.531], [3.879, 8.377, 17.745], [0.674, 10.16, 13.836], [6.344, 5.921, 13.772], [5.45, 8.68, 19.892], [3.869, 1.653, 15.992], [6.105, 9.301, 17.824], [5.76, 10.202, 15.821], [0.479, 7.822, 17.769], [2.797, 1.94, 18.472], [2.641, 9.492, 15.258], [10.054, 9.199, 15.437], [7.188, 2.185, 19.68], [10.282, 8.422, 12.82], [3.056, 7.265, 15.847], [4.521, 10.411, 11.041], [0.418, 2.085, 19.139], [9.15, 5.943, 17.524], [2.021, 3.758, 14.958], [2.818, 10.478, 17.411], [7.245, 5.734, 20.75], [7.198, 4.933, 15.804], [6.089, 2.028, 16.5], [7.485, 2.011, 14.69], [9.739, 7.155, 14.722], [4.166, 0.788, 21.212], [4.217, 0.275, 14.356], [2.852, 3.578, 16.901], [7.713, 9.822, 14.74]]}, "structure_after_r2SCAN": {"cell_angstrom": [10.5, 10.5, 31.0], "elements": "O Si O O O O O O O O O O O Si Si Si O O Si Si O O O O Si Si O Si Si O Si O Si O O O O Si O Si Si O O O Si O O O O O Si O O O O O O O Si O Si O Si O O Si Si Si Si O O O Hf O O Hf Hf O O O O O O O O O O O O Hf O O O Hf O Hf O O O O O O Hf O Hf O O Hf Hf Hf O O Hf O O O Hf Hf O O O O Hf O Hf Hf O Hf O Hf O Hf O O Hf Hf O O O Hf O O O Hf O O O Tb Tb O O Tb O O O O O Tb O Tb O Tb O O Tb O O Tb O Tb O Tb Tb Tb", "tags": "011001110001000011001101111100011001001110000010100101100001111000110011111211222221112122211112112122211122112122221122112121221122211222111212111111111111111111111111111111", "positions_angstrom": [[9.02, 7.674, 6.27], [9.847, 7.479, 11.563], [3.195, 7.485, 10.932], [6.569, 7.898, 8.88], [5.704, 0.952, 7.922], [2.592, 0.763, 12.641], [4.576, 6.657, 13.041], [2.673, 1.577, 10.107], [7.184, 9.766, 6.332], [5.627, 4.313, 5.704], [6.888, 3.154, 7.589], [0.994, 4.63, 12.381], [9.786, 10.264, 6.23], [10.114, 6.482, 6.608], [3.222, 9.884, 6.55], [6.782, 3.162, 5.96], [9.446, 0.744, 13.071], [5.445, 6.313, 15.437], [4.653, 4.762, 6.97], [9.652, 3.538, 6.244], [5.443, 6.063, 10.474], [9.221, 3.398, 12.685], [3.261, 10.345, 8.102], [5.777, 2.816, 9.957], [4.638, 7.067, 11.491], [1.967, 7.833, 9.953], [1.816, 9.479, 9.984], [8.423, 2.02, 13.015], [9.175, 4.836, 8.866], [6.327, 1.685, 5.47], [5.993, 0.391, 6.398], [7.087, 10.089, 10.285], [3.544, 1.255, 11.447], [0.166, 2.249, 6.103], [3.303, 5.57, 6.545], [8.004, 7.691, 14.402], [5.41, 5.811, 7.936], [2.508, 6.942, 6.962], [0.602, 7.23, 10.58], [6.036, 2.946, 11.572], [7.756, 8.81, 9.562], [2.224, 7.022, 8.555], [3.272, 8.268, 6.47], [9.987, 6.098, 8.2], [8.67, 9.215, 6.76], [1.891, 0.118, 5.929], [8.589, 8.014, 10.703], [4.352, 3.371, 7.806], [7.28, 1.926, 11.847], [10.084, 5.055, 5.798], [0.534, 0.724, 6.632], [9.832, 4.354, 10.265], [1.067, 7.062, 6.251], [10.361, 4.816, 14.73], [6.365, 4.296, 12.317], [8.748, 9.251, 8.382], [8.274, 3.358, 5.389], [9.363, 3.619, 7.828], [5.638, 2.512, 8.395], [4.575, 2.325, 12.141], [5.978, 9.863, 11.442], [2.701, 5.875, 16.915], [9.962, 4.557, 11.862], [4.597, 10.316, 5.83], [0.81, 0.624, 8.262], [6.348, 6.304, 9.135], [1.334, 4.964, 13.961], [6.259, 5.382, 16.473], [2.168, 0.381, 9.152], [7.698, 5.417, 9.13], [6.351, 10.23, 12.95], [9.292, 6.04, 12.205], [1.071, 5.984, 18.046], [7.67, 8.654, 21.6], [5.387, 4.061, 16.827], [2.42, 0.847, 24.768], [2.465, 10.167, 21.072], [10.11, 5.896, 19.664], [4.17, 7.246, 25.2], [4.169, 10.053, 25.141], [7.668, 10.054, 25.149], [7.671, 1.996, 25.199], [4.17, 4.803, 25.146], [8.338, 10.019, 16.764], [7.621, 3.543, 21.573], [4.065, 3.726, 21.564], [9.41, 4.85, 23.192], [0.663, 9.201, 21.467], [9.419, 7.571, 23.385], [9.419, 0.849, 24.771], [5.918, 10.098, 23.187], [5.718, 3.39, 19.627], [2.49, 4.008, 19.398], [5.985, 9.84, 21.083], [7.633, 0.51, 20.804], [2.42, 6.098, 24.773], [0.679, 3.93, 17.313], [2.143, 6.683, 19.679], [9.409, 10.098, 23.187], [6.116, 0.816, 18.188], [7.668, 4.805, 25.154], [5.919, 4.849, 23.192], [5.921, 0.848, 24.772], [6.763, 6.348, 17.698], [5.935, 4.789, 21.038], [8.252, 2.759, 17.298], [4.17, 1.994, 25.199], [0.671, 3.434, 23.673], [9.344, 4.09, 16.334], [2.545, 5.119, 20.994], [2.418, 4.845, 23.19], [9.531, 3.141, 19.726], [4.172, 8.683, 23.67], [2.421, 2.319, 23.381], [5.92, 7.57, 23.387], [2.417, 10.094, 23.186], [3.906, 7.823, 19.344], [9.396, 4.556, 21.029], [0.668, 10.053, 25.138], [0.671, 7.246, 25.199], [4.052, 8.786, 21.487], [0.784, 4.127, 21.576], [0.67, 8.682, 23.669], [1.035, 0.562, 17.146], [7.67, 3.439, 23.676], [8.423, 6.662, 18.833], [7.671, 7.247, 25.201], [4.171, 3.434, 23.672], [2.732, 9.476, 19.217], [9.251, 9.72, 20.83], [0.672, 1.994, 25.198], [9.419, 6.1, 24.776], [5.922, 2.321, 23.387], [8.845, 8.557, 19.07], [10.145, 9.665, 17.456], [5.921, 6.099, 24.777], [9.42, 2.322, 23.385], [0.669, 4.804, 25.144], [9.956, 0.332, 19.269], [3.907, 2.392, 19.896], [2.056, 1.52, 20.578], [2.42, 7.568, 23.383], [4.487, 6.106, 20.527], [7.67, 8.688, 23.673], [5.708, 8.283, 11.48], [1.594, 6.568, 14.205], [4.206, 8.34, 17.36], [0.863, 10.142, 13.549], [6.712, 6.046, 13.586], [5.789, 8.612, 19.529], [4.121, 1.706, 15.677], [6.415, 9.249, 17.487], [5.956, 10.229, 15.573], [0.566, 7.812, 17.263], [3.166, 1.929, 18.116], [2.909, 9.482, 14.902], [10.278, 9.415, 15.278], [7.586, 2.156, 19.407], [10.304, 8.39, 12.8], [3.464, 7.257, 15.28], [4.555, 10.544, 11.038], [0.816, 2.142, 18.836], [9.43, 5.903, 17.162], [2.467, 4.045, 14.568], [3.14, 10.455, 17.063], [7.612, 5.78, 20.405], [7.53, 4.883, 15.53], [6.342, 1.966, 16.296], [7.732, 1.963, 14.49], [10.04, 7.23, 15.031], [4.532, 0.757, 20.84], [4.441, 0.347, 14.058], [3.158, 3.639, 16.569], [8.011, 9.905, 14.506]]}, "notes_on_the_results": {"known_limit": "Where our DFT code holds a lanthanide's 4f shell in the core, it uses pslibrary's PAW files with an added f projector. That projector was set by agreement with VASP, so a repeat in VASP isn't wholly independent. "}, "run_times": ["melt and quench of 2 cells with the learned potential PET-MAD, 64 runs (174 atoms): 2,714 to 5,619 s each on 4 vCPUs (AMD EPYC, Intel Xeon).", "r²SCAN relaxation in our DFT code, 128 runs (174 atoms): 144 to 793 s each on 16 vCPUs (AMD EPYC, Intel Xeon).", "HSE06 single point in our DFT code, 4 runs (174 atoms): 538 to 1,112 s each on 16 vCPUs (AMD EPYC, Intel Xeon)."]}